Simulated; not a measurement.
{"formula": "Cu2NpIrO8", "space_group": "Cmmm", "property": "Bader charges", "method": {"name": "r²SCAN+U (U = 3 eV on Cu), with Bader's analysis of the density", "program": "our DFT code", "known_error": "In our tests on over 100 crystals, our DFT code's and VASP's mean charges of an element differed by 0.01 e in the median, and by about 0.3 e at most, in perchlorates, where our DFT code's match a calculation with all the electrons."}, "notes": ["Sites are numbered by element in the order of the structure's list, and are given only where an element's atoms differ by 0.05 e or more.", "A Bader charge is not an oxidation state: in a salt it's usually smaller, and in an alloy it also counts how the atoms share the space.", "Our own script averages the atoms' charges, and gives any maximum of the density on a bond between two like atoms of a non-metal or metalloid to those atoms.", "The values leave out spin–orbit coupling.", "The remaining notes are on the crystal's structure and ground state.", "A partly filled 5f shell has several states in r²SCAN, and a calculation can end in one that is up to 0.1 eV per atom above the lowest, with another gap and another ranking of the magnetic orders.", "The ground state's moments on neptunium are the spins alone, without the orbital moments that spin–orbit coupling brings. The real moments on neptunium, and their order, may be quite different, or they may vanish.", "r²SCAN puts the filled 5f levels of neptunium too high and the empty ones too low, so the real gap may be much wider than r²SCAN's, as it was by 1.5 to 2 eV in our tests of three dioxides.", "The ground state's two gaps alone don't show whether spin–orbit coupling has inverted the bands.", "The magnetic orders were compared without spin–orbit coupling, which is strong on Ir, and can change which is lowest.", "r²SCAN+U can choose the wrong magnetic order, or give one to a crystal that really has none.", "Where Cu is beyond divalent, the gap and the moments can be false: r²SCAN with a U gave both to LaCuO₃, whose films are paramagnetic metals (Wang et al., arXiv:2504.07369, 2025)."], "caution": "The crystal's structure or ground state is in some doubt; see the notes after the results.", "values": {"mean_charges_e": {"Cu": 1.32, "Np": 2.81, "Ir": 2.23, "O": -0.96}, "charges_of_unlike_sites_e": {"O1": -1.03, "O2": -0.95, "O3": -0.93}, "mean_basin_volumes_Å3": {"Cu": 9.2, "Np": 14.0, "Ir": 10.8, "O": 12.3}}, "structure": {"cell": {"a": 6.376, "b": 7.243, "c": 6.149}, "sites": [["Cu", "4k", 0, 0, 0.257], ["Np", "2b", 0.5, 0, 0], ["Ir", "2c", 0.5, 0, 0.5], ["O", "4g", 0.1896, 0, 0], ["O", "4h", 0.2008, 0, 0.5], ["O", "8n", 0, 0.3209, 0.2656]], "relaxed_in": "r²SCAN+U (U = 3 eV on Cu)", "starting_structure": "a calculated one from the Alexandria database"}, "ground_state": {"method": "r²SCAN+U", "program": "our DFT code", "energy_above_hull_meV_per_atom": 52, "magnetic_order": "antiferromagnetic"}, "notes_on_the_results": {"notes": ["The remaining notes are on the crystal's structure and ground state.", "Started from a learned potential's guess instead, DFT relaxes the crystal into another form, with space group P-1 and 11.37 Å³ per atom, which is 9 meV per atom lower, and which the energy above the hull doesn't count."]}, "run_times": {"this_property": ["Our DFT code, r²SCAN+U single point with Bader charges (24 atoms, 150 k-points, spin-polarised): 36 s on 16 vCPUs (AMD EPYC)."]}}